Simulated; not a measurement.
{"material": "amorphous Ta₂O₅", "defect": "Sn in place of Ta", "method": "These results are calculated by density functional theory, in the hybrid HSE06 unless a key names another functional. The film is modelled by 6 periodic cells, with no surface, which were chosen from 8 for a low energy and a wide gap. First the learned potential PET-MAD-S 1.6 quenched them from the melt at about 70 K/ps, with springs to keep hot anions from pairing. r²SCAN then aged each by keeping whichever of over 100 local disturbances lowered it, and r²SCAN+rVV10 relaxed it to zero stress. Plain r²SCAN then relaxed its atoms once more. Each site is a random Ta atom of a cell. The film only relaxes about the defect, and isn't melted or annealed with it, so an impurity that was there during growth may be bonded otherwise. Our plane-wave PAW DFT code relaxed each charge at fixed volume and spin, first in r²SCAN (500 eV) from distorted starts and from the neighbouring charges' structures, and then in HSE06 (450 eV) from the best of those, at Γ. Spin–orbit coupling and zero-point motion are left out. Charged cells have Kumagai and Oba's correction, and vertical levels that of Gake et al., both in our own code, with the film's dielectric constants from perturbation theory in r²SCAN, at Γ in one to three of its cells.", "known_error": "In our tests, mostly on vacancies, H and main-group guests in oxides and nitrides, a site's thermodynamic level in HSE06 moved by 0.05 eV in VASP at the same structures (root mean square), by 0.2 in a cell four times as large, and by 0.2 with 60% more starts, which moved a mean of six sites by 0.1. Most hardly moved, and a few by 1 eV or more. Those starts moved HSE06's vertical levels by 0.4 eV, and formation energies in both HSE06 and r²SCAN by 0.2, apart from two sites in Si₃N₄. Where we compared them, HSE06's gaps of such cells lay from about 1.5 eV under measured ones (SiO₂ and AlN) to about 1 over (Nb₂O₅), so whether a level near an edge is in a real film's gap isn't settled.", "check_against_measurements": "In HSE06, eleven vertical levels in amorphous oxides were 0.9 eV from measured absorption, photoemission and detrapping energies (root mean square), which misses our bar of 0.6, though an absorption also has the attraction that these leave out. The error in a change was 1.2 eV, against 2.1 for predicting none. HSE06's thermodynamic levels in two silicate glasses failed against redox potentials in melts: under 80% of pairs were in order, and changes were worse than predicting none. A melt compensates each charge and these cells don't, and the errors follow the defect's charge, by about 1 eV for each unit.", "definitions": "A level is the Fermi level at which two relaxed charges are equal in energy, whatever barrier lies between them. A vertical level keeps the atoms of its first charge, and has no attraction between electron and hole. Each method's edges are its own highest filled and lowest empty levels of the same cell with nothing added. They can be tail states, and they and the film's own traps can lie on the miscoordinated atoms that a fast quench leaves. U is the level at which a charge gains an electron less that at which it loses one. It is given only at sites where every carrier is on or beside the defect, and the spin on the Sn changes in both steps with no bond between anions made or broken, so its mean needn't be the difference of the mean levels. A carrier counts as spread if under about half of it lies in a sphere of 15 atoms' volume. So small a cell can't hold a shallow, hydrogen-like state. A state with no unpaired electron is spin-restricted. Each method has its own state of each charge, which is the lowest that it found, except that one with a spread carrier has to be 0.7 eV lower to count, and one with a carrier trapped elsewhere 0.5 eV. Charges that weren't tried can be lower, as the film itself can trap further carriers. A bond is any contact within 0.45 Å of the covalent radii's sum that no third atom bridges at over 80°. Formation energies have the Fermi level at the method's own valence edge, and exchange atoms with grey Sn and bcc Ta. They leave out what the glass itself gained, where undoing the defect shows a gain. If the Sn held all the change, its formal valence would be the charge plus 5. An atom's spin or share is that in its Voronoi cell.", "charges_tried": ["0", "−1", "−2", "−3"], "site": "5 of 6", "place_angstrom": [5.53, 8.94, 0.55], "bonds_of_the_Ta_that_was_there_in_r2scan": "O at 1.92, O at 1.94, O at 1.96, O at 1.99, O at 2.05, O at 2.08 Å", "the_host_cells_atoms_by_number_of_bonds_in_r2scan": {"O": {"2": 46, "3": 28, "4": 1}, "Ta": {"5": 4, "6": 22, "7": 4}}, "structure_before_relaxing_made_from_the_r2scan_host": {"lattice_angstrom": [[11.188, -0.169, 0.145], [-0.169, 11.082, -0.002], [0.145, -0.003, 11.201]], "positions_angstrom": {"O1": [6.1, 0.51, 3.44], "O2": [3.11, 2.19, 7.35], "O3": [4.38, 4.87, 0.02], "O4": [6.13, 5.09, 5.58], "O5": [0.82, 10.47, 2.0], "O6": [4.6, 9.61, 4.82], "O7": [9.09, 10.78, 1.97], "O8": [0.57, 0.98, 8.39], "O9": [0.73, 4.13, 7.54], "O10": [9.71, 7.68, 3.4], "O11": [3.5, 2.63, 1.59], "O12": [9.59, 8.35, 9.29], "O13": [4.01, 9.97, 1.25], "O14": [8.76, 10.92, 9.41], "O15": [4.6, 9.09, 10.07], "O16": [3.33, 5.51, 2.93], "O17": [3.1, 0.1, 9.02], "O18": [5.71, 1.5, 1.23], "O19": [4.59, 2.23, 10.13], "O20": [6.05, 4.83, 8.09], "O21": [6.39, 0.8, 9.21], "O22": [9.71, 0.14, 6.88], "O23": [9.81, 6.3, 5.38], "O24": [10.11, 3.0, 6.06], "O25": [3.86, 6.84, 5.2], "O26": [0.37, 4.98, 4.87], "O27": [10.15, 3.55, 3.37], "O28": [6.95, 10.17, 12.5], "O29": [2.79, 3.98, 9.33], "O30": [-0.03, 6.55, 7.56], "O31": [8.14, 2.35, 8.05], "O32": [9.14, 8.61, 0.85], "O33": [0.93, 9.66, 8.52], "O34": [7.57, 3.11, 5.21], "O35": [7.09, 9.66, 7.77], "O36": [0.01, 6.6, 10.35], "O37": [0.49, 1.55, 3.14], "O38": [0.89, 6.17, 2.88], "O39": [8.79, 1.08, 3.94], "O40": [1.52, 7.44, 5.15], "O41": [5.89, 5.18, 2.36], "O42": [2.36, 9.25, 3.44], "O43": [8.45, 7.59, 7.0], "O44": [1.82, 1.86, 10.88], "O45": [2.09, 7.64, 9.39], "O46": [1.74, 10.23, 5.74], "O47": [2.69, 7.3, 1.06], "O48": [7.92, 6.28, 9.79], "O49": [4.79, 10.83, 7.16], "O50": [7.19, 0.45, 6.14], "O51": [6.9, 3.79, 10.48], "O52": [0.43, 8.21, 1.3], "O53": [1.65, 4.66, 0.56], "O54": [2.71, 4.32, 5.5], "O55": [5.72, 6.98, 11.16], "O56": [10.16, 5.57, 1.59], "O57": [7.99, 1.14, 0.3], "O58": [3.09, 0.8, 3.71], "O59": [7.5, 2.82, 2.52], "O60": [0.53, 1.07, 5.44], "O61": [8.24, 5.35, 3.58], "O62": [7.25, 9.03, 10.39], "O63": [5.06, 3.07, 3.88], "O64": [3.33, 8.65, 7.23], "O65": [7.87, 9.23, 5.02], "O66": [10.68, -0.37, -0.19], "O67": [5.18, 7.85, 2.11], "O68": [5.91, 7.12, 8.54], "O69": [3.61, 5.64, 7.52], "O70": [5.64, 2.48, 7.24], "O71": [10.62, 9.77, 4.23], "O72": [2.04, 9.85, 10.88], "O73": [10.64, 8.9, 6.71], "O74": [8.71, 4.79, 7.34], "O75": [5.92, 7.94, 6.22], "Ta76": [8.67, 10.23, 11.2], "Ta77": [4.54, 1.67, 2.87], "Ta78": [6.48, 2.0, 10.72], "Ta79": [6.83, 4.14, 3.71], "Ta80": [2.9, 3.38, -0.1], "Ta81": [3.0, 8.69, 5.35], "Ta82": [2.57, 3.99, 7.44], "Ta83": [1.21, 0.3, 10.06], "Ta84": [7.77, 7.99, 8.67], "Ta85": [10.18, 5.46, 3.55], "Ta86": [0.65, 6.26, 0.85], "Ta87": [8.11, 0.46, 7.83], "Ta88": [3.06, 9.19, 9.05], "Ta89": [11.35, 10.69, 7.07], "Ta90": [5.21, 6.3, 6.72], "Ta91": [6.24, 5.57, 9.9], "Ta92": [4.51, 6.12, 1.58], "Ta93": [7.18, 3.6, 6.96], "Ta94": [10.26, 9.18, 2.29], "Ta95": [4.57, 1.22, 8.19], "Ta96": [10.3, 2.02, 4.45], "Ta97": [7.61, 0.88, 2.38], "Ta98": [10.47, 4.8, 6.7], "Ta99": [0.14, 7.77, 8.89], "Ta100": [9.44, 8.26, 5.37], "Ta101": [1.36, 0.01, 3.9], "Ta102": [2.2, 5.79, 4.43], "Ta103": [6.16, 9.85, 5.91], "Ta104": [2.3, 9.15, 1.49], "Sn105": [5.53, 8.94, 0.55]}}, "gap_in_hse06_ev": 4.89, "gap_in_r2scan_ev": 3.77, "levels": [{"charges": "0/−1", "above_valence_edge_in_hse06_ev": 0.95, "below_conduction_edge_in_hse06_ev": 3.93, "above_valence_edge_in_r2scan_ev": 0.24, "notes_on_hse06": ["Here the spin changes on the atoms beside the Sn, and hardly on the Sn itself."]}, {"charges": "−1/−2", "above_valence_edge_in_hse06_ev": 4.37, "below_conduction_edge_in_hse06_ev": 0.51, "above_valence_edge_in_r2scan_ev": 3.49}, {"charges": "−2/−3", "above_valence_edge_in_hse06_ev": 3.39, "below_conduction_edge_in_hse06_ev": 1.49, "above_valence_edge_in_r2scan_ev": 2.61}, {"charges": "−1/−3", "above_valence_edge_in_hse06_ev": 3.88, "below_conduction_edge_in_hse06_ev": 1.0, "above_valence_edge_in_r2scan_ev": 3.05}], "vertical_levels": [{"from_charge": "0", "to_charge": "−1", "above_valence_edge_in_hse06_ev": 2.66, "below_conduction_edge_in_hse06_ev": 2.23}, {"from_charge": "−2", "to_charge": "−1", "above_valence_edge_in_hse06_ev": 2.55, "below_conduction_edge_in_hse06_ev": 2.34}, {"from_charge": "−2", "to_charge": "−3", "above_valence_edge_in_hse06_ev": 4.8, "below_conduction_edge_in_hse06_ev": 0.08}, {"from_charge": "−3", "to_charge": "−2", "above_valence_edge_in_hse06_ev": 2.02, "below_conduction_edge_in_hse06_ev": 2.86}], "u_by_charge_in_hse06_ev": {"−2": -0.98}, "states_in_hse06": [{"charge": "0", "unpaired_electrons": 1, "carriers": "on or beside the defect", "lowest_of_the_charges_tried_at_fermi_levels": "below 0.95 eV", "formation_energy_in_r2scan_ev": 6.87, "bonds_of_the_added_Sn": "O at 2.00, O at 2.03, O at 2.03, O at 2.05, O at 2.06, O at 2.17 Å", "atoms_with_most_spin": [{"atom": "O67", "spin": 0.86, "from_the_added_atom_angstrom": 2.2, "bonds": "Ta at 2.08, Sn at 2.17 Å"}], "other_minima": [{"uncorrected_energy_over_this_in_hse06_ev": -0.16, "unpaired_electrons": 1, "carriers": "some trapped elsewhere in the film"}, {"uncorrected_energy_over_this_in_hse06_ev": 0.18, "unpaired_electrons": 1, "carriers": "some trapped elsewhere in the film"}], "unpaired_electrons_tried_in_either_method": [1], "starts": {"HSE06": 4, "r²SCAN": 9}, "largest_force_ev_per_angstrom": 0.011, "relaxed_positions_of_atoms_that_moved_over_0.15_angstrom": {"O13": [4.03, 9.82, 1.36], "O41": [5.87, 5.35, 2.46]}}, {"charge": "−1", "unpaired_electrons": 0, "lowest_of_the_charges_tried_at_fermi_levels": "above 0.95 eV and below 3.88 eV", "formation_energy_in_r2scan_ev": 7.11, "correction_included_in_hse06_ev": 0.09, "bonds_of_the_added_Sn": "O at 2.01, O at 2.04, O at 2.04, O at 2.08, O at 2.10, O at 2.10 Å", "other_minima": [{"uncorrected_energy_over_this_in_hse06_ev": 0.06, "unpaired_electrons": 0}], "unpaired_electrons_tried_in_either_method": [0], "starts": {"HSE06": 2, "r²SCAN": 10}, "largest_force_ev_per_angstrom": 0.034}, {"charge": "−2", "unpaired_electrons": 1, "carriers": "on or beside the defect", "formation_energy_in_r2scan_ev": 10.6, "correction_included_in_hse06_ev": 0.24, "bonds_of_the_added_Sn": "O at 2.05, O at 2.09, O at 2.09, O at 2.25, O at 2.25 Å", "atoms_with_most_spin": [{"atom": "Sn105", "spin": 0.42}, {"atom": "O28", "spin": 0.11, "from_the_added_atom_angstrom": 2.0, "bonds": "Ta at 2.04, Sn at 2.05, Ta at 2.13 Å"}, {"atom": "O13", "spin": 0.1, "from_the_added_atom_angstrom": 2.3, "bonds": "Ta at 1.98, Ta at 2.23, Sn at 2.25 Å"}], "unpaired_electrons_tried_in_either_method": [1], "starts": {"HSE06": 1, "r²SCAN": 14}, "largest_force_ev_per_angstrom": 0.01, "relaxed_positions_of_atoms_that_moved_over_0.15_angstrom": {"O3": [4.0, 4.74, 0.42], "O7": [9.25, 10.88, 1.91], "O11": [3.3, 2.36, 1.52], "O12": [9.64, 8.56, 9.32], "O13": [3.68, 10.62, 1.58], "O15": [4.52, 8.74, 10.01], "O16": [3.35, 5.72, 3.02], "O17": [3.19, -0.02, 9.05], "O28": [7.19, 10.18, 12.65], "O30": [-0.25, 6.47, 7.66], "O34": [7.38, 3.09, 5.09], "O36": [-0.02, 6.77, 10.45], "O41": [5.83, 5.49, 2.52], "O43": [8.51, 7.73, 7.02], "O45": [2.01, 7.47, 9.18], "O47": [2.51, 7.08, 0.93], "O48": [8.27, 6.38, 9.68], "O52": [0.54, 8.22, 1.48], "O53": [1.32, 4.5, 0.54], "O55": [5.9, 6.52, 11.24], "O56": [10.06, 5.72, 1.64], "O58": [3.1, 0.79, 3.92], "O59": [7.47, 2.87, 2.38], "O63": [5.02, 2.96, 3.53], "O67": [4.45, 8.25, 1.61], "O68": [6.11, 7.12, 8.58], "O72": [2.09, 9.69, 10.9], "O74": [8.63, 4.77, 7.2], "Ta77": [4.41, 1.39, 2.69], "Ta79": [6.66, 4.07, 3.57], "Ta80": [2.74, 3.36, -0.05], "Ta84": [7.83, 8.14, 8.69], "Ta88": [3.02, 9.04, 9.05], "Ta91": [6.65, 5.6, 9.83], "Ta92": [4.42, 6.23, 1.5], "Ta104": [2.46, 9.06, 1.54], "Sn105": [5.36, 9.69, 0.39]}}, {"charge": "−3", "unpaired_electrons": 0, "carriers": "on or beside the defect", "lowest_of_the_charges_tried_at_fermi_levels": "above 3.88 eV", "formation_energy_in_r2scan_ev": 13.21, "correction_included_in_hse06_ev": 0.48, "bonds_of_the_added_Sn": "O at 2.10, O at 2.12, O at 2.21, O at 2.23, Ta at 3.17 Å", "unpaired_electrons_tried_in_either_method": [0, 2], "starts": {"HSE06": 2, "r²SCAN": 31}, "largest_force_ev_per_angstrom": 0.024, "relaxed_positions_of_atoms_that_moved_over_0.15_angstrom": {"O3": [4.27, 4.84, 0.14], "O7": [9.25, 10.86, 1.93], "O11": [3.42, 2.49, 1.53], "O13": [3.55, 10.76, 1.82], "O15": [4.69, 9.0, 9.55], "O16": [3.22, 5.29, 2.91], "O28": [7.19, 10.29, 12.46], "O32": [9.34, 8.65, 0.82], "O34": [7.42, 3.14, 5.18], "O41": [5.8, 5.47, 2.58], "O42": [2.25, 9.34, 3.56], "O45": [2.08, 7.54, 9.21], "O47": [2.59, 7.09, 0.74], "O52": [0.65, 8.26, 1.49], "O53": [1.52, 4.56, 0.58], "O55": [5.76, 6.91, 11.41], "O56": [10.12, 5.73, 1.6], "O57": [8.07, 1.29, 0.24], "O58": [3.06, 0.97, 4.01], "O63": [5.08, 2.94, 3.61], "O67": [4.08, 7.96, 2.38], "O72": [2.23, 9.76, 10.89], "Ta77": [4.39, 1.36, 2.71], "Ta79": [6.66, 4.04, 3.62], "Ta85": [10.05, 5.48, 3.47], "Ta92": [4.33, 6.21, 1.67], "Ta94": [10.39, 9.25, 2.31], "Ta104": [2.57, 9.15, 1.57], "Sn105": [5.45, 9.14, 0.26]}}]}